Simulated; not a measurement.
{"title": "First ligand exchange, on Si(100)-(2×1), with one NH₂ and one H on each dimer, and every NH₂ on the same side of the row: SiH₂Cl₂ binds at N–H and loses Cl as HCl", "sort": "first ligand exchange", "process": "Steps of this sort occur in a precursor's half-cycle of atomic layer deposition. These molecules and this surface are one of many combinations that were calculated for comparison, and need not be a working process.", "equation": "N–H* + SiH₂Cl₂ → N–SiH₂Cl* + HCl", "notation": "A star marks what is bound to the surface.", "surface": "Si(100)-(2×1), with one NH₂ and one H on each dimer, and every NH₂ on the same side of the row", "molecules": ["SiH₂Cl₂, dichlorosilane (DCS)", "HCl, hydrogen chloride"], "series": [{"series": "on several surfaces: SiH₂Cl₂ binds at X–H and loses Cl as HCl", "what_changes": "the surface", "here": "Si(100)-(2×1), with one NH₂ and one H on each dimer, and every NH₂ on the same side of the row"}, {"series": "on Si(100)-(2×1), with one NH₂ and one H on each dimer, and every NH₂ on the same side of the row: SiH₂L₂ binds at N–H and loses L as HL", "what_changes": "the ligand L", "here": "Cl"}, {"series": "on Si(100)-(2×1), with one NH₂ and one H on each dimer, and every NH₂ on the same side of the row: a precursor of Si binds at N–H and loses Cl as HCl", "what_changes": "the rest of the precursor", "here": "SiH₂Cl₂"}], "method": {"slab": "The slab was cut from the bulk crystal, with 7 atomic layers and an H-capped back. The lowest 2 layers and their H are held. The top's arrangement is the lowest in DFT of several that annealing with the learned potential PET-MAD-S proposed. The cell has r²SCAN+rVV10's own lattice constants. For this record DFT relaxed all but the 32 held atoms of the slab's 88 (Si₅₆N₄H₂₈), in a periodic cell of 10.87 by 10.87 Å at 90° (1.18 nm²) that is 27.5 Å high.", "dft": "Plane-wave PAW DFT in our DFT code, with a cutoff of 510 eV (around which the plane waves fade out), a 2×2 mesh of k-points shifted from Γ by 0.5 and 0.5 of a step, Gaussian smearing of 0.01 eV and a dipole correction. Each gas is one molecule in a box, at the same cutoff. Structures were converged on r²SCAN+rVV10's own forces, to 0.03 eV/Å unless a doubt says otherwise, by our optimiser, in which a learned potential only chooses the next point. Each energy is then a single point with a search for lower electronic states, magnetic ones included. The values in HSE06-D3(BJ), rev-vdW-DF2, RPBE and ωB97M-V are such single points on r²SCAN+rVV10's structures, and not those methods' own minima or saddles. RPBE has no dispersion term, so can put a state that dispersion binds, as it does a large adsorbed molecule, far too high.", "search": "Paths were searched with the potential PET-MAD (PET-MAD-S 1.6, learned from r²SCAN without spin), with D3(BJ) added. From 6 choices of reacting atoms it relaxed 224 poses with the bonds half made, tried to climb from 37 of them to saddles, and drove the bonds from 20 other starts, and found 30 paths, repeats included. The choices were of these sorts: at an NH₂ bonded to one Si, with that group's own hydrogen; at an NH₂ bonded to one Si, with the proton brought to an NH₂ bonded to one Si. A second learned potential made 176 further searches for saddles and relaxed 200 poses of the adsorbed gas. 10 of the lowest paths were then tried in DFT. The record gives one that runs downhill from the gas if there is one, and otherwise the lowest, preferring those without side reactions. Each saddle has a negative curvature in DFT, and was followed down on both sides. A lower path, or another reaction altogether, may exist. Any barrier between the gas and the path's start wasn't searched for in DFT.", "clusters": "A value “on a cluster” is the slab's in ωB97M-V, plus the named method's less ωB97M-V's on H7Cl2NSi2, which is cut from each structure around the reacting atoms, with H on its 3 cut bonds. A gas is its own cluster. Those runs are our DFT code's, all-electron and scalar-relativistic, with the functionals in x2c-TZVPPall with added diffuse functions, and with no counterpoise correction. CCSD(T) is on restricted Hartree–Fock orbitals, with a frozen core and frozen natural orbitals, in x2c-TZVPPall, and MP2 adds the step to x2c-QZVPPall with diffuse functions, without extrapolating. Whatever the cluster leaves out, such as most of a molecule's binding by dispersion, stays the hybrid's. As a test of the cut, the change from r²SCAN+rVV10 to ωB97M-V in the reaction energy differs by 0.05 eV between cluster and slab, or 41% of that value.", "zero_point_terms": "They are harmonic, from the vibrations of 9 atoms at and around the reacting bonds, with all the others held. Each is for r²SCAN+rVV10's own states, and needn't suit a method whose value is between others.", "warnings": "The optimiser's points go through the program's interface for dynamics, which can warn of a trajectory's energy whenever the search jumps to an unrelated structure. A real change of electronic state at a given structure shows against its single point, and is then listed as a doubt."}, "known_errors": ["This sort of step missed our check against measurements. Against 4 measured apparent activation energies, of silanes with silica's OH and of water with Al–CH₃, with zero-point terms added, r²SCAN+rVV10 was off by 0.27 eV on average (31% of their mean size), and too low in 2. On the same structures the error was 0.26 eV (30%) in HSE06-D3(BJ), 0.28 eV (33%) in rev-vdW-DF2, 0.48 eV (56%) in RPBE. Of 5 differences over 0.3 eV between those cases, r²SCAN+rVV10 had the right sign in 3, and was off by 0.45 eV (55%) on average. One reference was measured in supercritical CO₂, and one is our slope through two measured rates. No barrier of a metal precursor, or on a nitride, was checked. As a rough test of energies, one molecule's ligand exchanges in r²SCAN+rVV10 released this share of a whole cycle's measured heat, which includes the film's condensation: 72% for Al₂O₃.", "In 97 random steps of this kind, searched with one potential, a second search with twice the tries found a path more than 0.1 eV lower, or one with no barrier, in 16, where barriers averaged 0.9 eV. Three slower ones hadn't ended, and neither search can find a mechanism that wasn't among its routes.", "On our structures, mostly of non-metals, VASP's single points repeated 133 of r²SCAN+rVV10's barriers to 0.008 eV on average (1% of their mean size), and 159 reaction energies to 0.012 eV (1%). A finer k-mesh moved such values by under 0.01 eV on average (under 1%), and by 0.17 eV at most.", "Energies are electronic ones, extrapolated to no smearing, with no zero-point, thermal or entropy terms and no spin–orbit coupling. They hold for this slab and coverage, and the slab's size wasn't varied for this case."], "doubts": ["Some of these results are doubtful; see the notes after them."], "reacting_bonds": {"site_and_mechanism": "at an NH₂ bonded to one Si, with that group's own hydrogen", "bonds_to_form": ["Si89–N86"], "bonds_to_break": ["N86–H87", "Si89–Cl93"], "pairs_that_the_search_drew_together": ["H87–Cl93"]}, "outcome": "Two saddles were found on the path. The path's largest rise is from the adsorbed complex to the products apart.", "values": [{"quantity": "barrier, for a part of the step", "definition": "The energy of saddle 2 less that of the adsorbed complex. It's the path's largest rise from a minimum to a later saddle. The path itself starts 0.10 eV above the latter, and no barrier between those two was calculated.", "eV": {"r²SCAN+rVV10": 0.23, "CCSD(T) on a cluster": 0.26, "HSE06-D3(BJ)": 0.22, "rev-vdW-DF2": 0.19, "RPBE": 0.55, "ωB97M-V": 0.32}, "agreement": "The slab's 4 methods with dispersion span 0.13 eV, or 57% of r²SCAN+rVV10's value.", "zero_point_term_to_add_eV": {"r²SCAN+rVV10": -0.12}}, {"quantity": "saddle's energy from the gas, for a part of the step", "definition": "The energy of saddle 2 less that of the reactants apart. It's negative where the saddle lies below the gas's level.", "eV": {"r²SCAN+rVV10": -0.18, "CCSD(T) on a cluster": -0.18, "HSE06-D3(BJ)": -0.3, "rev-vdW-DF2": -0.19, "RPBE": 0.76, "ωB97M-V": -0.16}, "agreement": "The slab's 4 methods with dispersion agree on the sign, and span 0.14 eV, or 78% of r²SCAN+rVV10's value. RPBE, without dispersion, has the opposite sign to r²SCAN+rVV10.", "zero_point_term_to_add_eV": {"r²SCAN+rVV10": -0.08}}, {"quantity": "largest rise", "definition": "Each method's own largest rise from one state to a later one, between the reactants and the products, among the states that it calculated. In r²SCAN+rVV10 it's from the adsorbed complex to the products apart.", "eV": {"r²SCAN+rVV10": 0.54, "CCSD(T) on a cluster": 0.45, "HSE06-D3(BJ)": 0.54, "rev-vdW-DF2": 0.48, "RPBE": 0.76, "ωB97M-V": 0.52}, "agreement": "The slab's 4 methods with dispersion span 0.06 eV, or 11% of r²SCAN+rVV10's value.", "zero_point_term_to_add_eV": {"r²SCAN+rVV10": -0.15}}, {"quantity": "adsorption energy", "definition": "The energy of the adsorbed complex less that of the reactants apart. It's negative where the gas binds, before it reacts. Only places near the reacting sites were searched.", "eV": {"r²SCAN+rVV10": -0.41, "CCSD(T) on a cluster": -0.45, "HSE06-D3(BJ)": -0.52, "rev-vdW-DF2": -0.38, "RPBE": 0.2, "ωB97M-V": -0.48}, "agreement": "The slab's 4 methods with dispersion agree on the sign, and span 0.14 eV, or 34% of r²SCAN+rVV10's value. RPBE, without dispersion, has the opposite sign to r²SCAN+rVV10.", "zero_point_term_to_add_eV": {"r²SCAN+rVV10": 0.04}}, {"quantity": "reaction energy", "definition": "The energy of the products apart less that of the reactants apart. It's negative where the step releases energy. The surface after was relaxed from this path's end, and may not be in its lowest form.", "eV": {"r²SCAN+rVV10": 0.12, "CCSD(T) on a cluster": 0.01, "HSE06-D3(BJ)": 0.02, "rev-vdW-DF2": 0.1, "RPBE": 0.45, "ωB97M-V": 0.04}, "agreement": "The slab's 4 methods with dispersion agree on the sign, and span 0.10 eV, or 83% of r²SCAN+rVV10's value. RPBE, without dispersion, has the same sign as r²SCAN+rVV10.", "zero_point_term_to_add_eV": {"r²SCAN+rVV10": -0.11}}, {"quantity": "reaction energy to the lowest product found", "definition": "The same equation's energy, to the lowest product of a separate search over sites and conformers, which a learned potential proposed and DFT relaxed. No path to that product was calculated. This case's series take this value. Its route or site, before it relaxed: at an NH₂ bonded to one Si, with the proton brought to an NH₂ bonded to one Si. In it N83 is bonded to H85, H84 and Si55; N86 is bonded to H88, Si89 and Si56; Si89 is bonded to H90, H91, N86 and Cl93.", "eV": {"r²SCAN+rVV10": 0.06, "HSE06-D3(BJ)": -0.06, "rev-vdW-DF2": 0.02, "RPBE": 0.45, "ωB97M-V": -0.02}, "agreement": "The slab's 4 methods with dispersion disagree on the sign, and span 0.12 eV. RPBE, without dispersion, has the same sign as r²SCAN+rVV10."}, {"quantity": "reaction energy before anything leaves", "definition": "The energy of the path's end less that of the reactants apart.", "eV": {"r²SCAN+rVV10": -0.18, "CCSD(T) on a cluster": -0.21, "HSE06-D3(BJ)": -0.31, "rev-vdW-DF2": -0.19, "RPBE": 0.73, "ωB97M-V": -0.18}, "agreement": "The slab's 4 methods with dispersion agree on the sign, and span 0.13 eV, or 72% of r²SCAN+rVV10's value. RPBE, without dispersion, has the opposite sign to r²SCAN+rVV10.", "zero_point_term_to_add_eV": {"r²SCAN+rVV10": -0.06}}, {"quantity": "desorption energy of what leaves", "definition": "The energy of the products apart less that of the path's end. It includes the surface's relaxation afterwards, and no barrier to it was searched for.", "eV": {"r²SCAN+rVV10": 0.3, "CCSD(T) on a cluster": 0.22, "HSE06-D3(BJ)": 0.32, "rev-vdW-DF2": 0.29, "RPBE": -0.27, "ωB97M-V": 0.22}, "agreement": "The slab's 4 methods with dispersion agree on the sign, and span 0.10 eV, or 33% of r²SCAN+rVV10's value. RPBE, without dispersion, has the opposite sign to r²SCAN+rVV10.", "zero_point_term_to_add_eV": {"r²SCAN+rVV10": -0.05}}], "notes": ["Where two minima follow each other on the path, the saddle between them wasn't located. They can differ in conformation or in bonding.", "No rate is given, since the barrier or the vibrations that were calculated don't support one."], "states": {"about": "All of these are r²SCAN+rVV10's, unless a key names another method. An atom's number is its place in the cell, and a bonded neighbour is any atom within about 1.3 times the sum of the covalent radii, which at a saddle can be a mere contact. Energies count from the surface before the step, with any arriving gas far away. An imaginary wavenumber is from DFT's curvature along a direction that the optimiser's model gave, so its size is a lower limit. Stiff vibrations are the harmonic ones above 1300 cm⁻¹, of the atoms around the reacting bonds alone. Bader's charges are left out where their basins were doubtful, and on a slab with covalent bonds between like atoms, where their signs can mislead. Löwdin's are on another scale, and are too positive by the electrons that their orbitals miss, as their mean shows. A slab's gap and edges are those of the whole thin slab at its k-points, surface states and underside included, so they aren't the material's own. Those points omit Γ, so they can overstate even the slab's gap, and serve only to compare states. Where a molecule has no bound empty level, its LUMO is a state of its box. The dipole is the whole cell's, and is positive where its positive end is on top.", "in_order": [{"state": "the surface before the step", "is": "a minimum", "lengths_Å": {"N86–H87": 1.01}, "stiff_vibrations_per_cm": [1575, 3504, 3592], "bonded_neighbours_Å": {"N86": "H88 1.01, H87 1.01, Si56 1.74", "H87": "N86 1.01"}, "loewdin_charges_e": {"N86": -0.86, "H87": 0.33, "mean of all atoms": 0.04}, "gap_eV": {"r²SCAN+rVV10": 1.51, "HSE06-D3(BJ)": 1.96}, "band_edges_from_the_vacuum_eV": {"r²SCAN+rVV10": {"highest_filled": -4.52, "lowest_empty": -3.01}, "HSE06-D3(BJ)": {"highest_filled": -4.82, "lowest_empty": -2.85}}, "dipole_e_Å": 0.43}, {"state": "the arriving gas", "is": "a molecule of SiH₂Cl₂", "lengths_Å": {"Si89–Cl93": 2.04}, "stiff_vibrations_per_cm": [2266, 2280], "bonded_neighbours_Å": {"Si89": "H91 1.47, H90 1.47, Cl92 2.04, Cl93 2.04", "Cl93": "Si89 2.04"}, "loewdin_charges_e": {"Si89": 0.97, "Cl93": -0.24, "mean of all atoms": 0.07}, "homo_lumo_gap_eV": {"r²SCAN+rVV10": 7.38, "HSE06-D3(BJ)": 8.02}}, {"state": "the adsorbed complex", "is": "a minimum off the path, the lowest that was found with the gas whole and none of the step's bonds parted, which may lie at another site", "energy_eV": -0.41, "lengths_Å": {"Si89–Cl93": 2.07, "Si89–N86": 2.83, "Cl92–H74": 2.67}, "stiff_vibrations_per_cm": [1570, 2263, 2311, 3471, 3577], "bonded_neighbours_Å": {"H74": "N73 1.01", "N86": "H88 1.01, H87 1.02, Si56 1.76", "Si89": "H91 1.46, H90 1.47, Cl92 2.06, Cl93 2.07", "Cl92": "Si89 2.06", "Cl93": "Si89 2.07"}, "loewdin_charges_e": {"H74": 0.32, "N86": -0.83, "Si89": 0.93, "Cl92": -0.25, "Cl93": -0.28, "mean of all atoms": 0.04}, "gap_eV": {"r²SCAN+rVV10": 1.52, "HSE06-D3(BJ)": 1.97}, "dipole_e_Å": 0.09}, {"state": "the path's start", "is": "a minimum", "energy_eV": -0.31, "lengths_Å": {"Si89–N86": 3.29, "N86–H87": 1.01, "Si89–Cl93": 2.05, "H87–Cl93": 3.41}}, {"state": "saddle 1", "is": "a saddle", "energy_eV": -0.21, "lengths_Å": {"Si89–N86": 2.43, "N86–H87": 1.02, "Si89–Cl93": 2.08, "H87–Cl93": 2.66}, "angles_deg": {"H87–N86–Si89": 105, "Cl93–Si89–N86": 82}, "imaginary_wavenumber_per_cm": 74, "stiff_vibrations_per_cm": [1577, 2179, 2197, 3391, 3522], "bonded_neighbours_Å": {"N86": "H87 1.02, H88 1.02, Si56 1.78", "H87": "N86 1.02", "Si89": "H91 1.48, H90 1.49, Cl92 2.08, Cl93 2.08", "Cl93": "Si89 2.08"}, "loewdin_charges_e": {"N86": -0.79, "H87": 0.33, "Si89": 0.92, "Cl93": -0.27, "mean of all atoms": 0.04}, "gap_eV": {"r²SCAN+rVV10": 1.53, "HSE06-D3(BJ)": 1.98}, "dipole_e_Å": 0.07}, {"state": "intermediate 1", "is": "a minimum", "energy_eV": -0.24, "lengths_Å": {"Si89–N86": 2.07, "N86–H87": 1.02, "Si89–Cl93": 2.14, "H87–Cl93": 2.48}}, {"state": "intermediate 2", "is": "a minimum", "energy_eV": -0.38, "lengths_Å": {"Si89–N86": 1.79, "N86–H87": 1.08, "Si89–Cl93": 3.51, "H87–Cl93": 1.92}}, {"state": "saddle 2", "is": "a saddle", "energy_eV": -0.18, "lengths_Å": {"Si89–N86": 1.75, "N86–H87": 1.48, "Si89–Cl93": 3.67, "H87–Cl93": 1.43}, "angles_deg": {"H87–N86–Si89": 102, "Cl93–Si89–N86": 51}, "imaginary_wavenumber_per_cm": 70, "stiff_vibrations_per_cm": [2270, 2297, 3458], "bonded_neighbours_Å": {"N86": "H88 1.02, Si89 1.75, Si56 1.82", "H87": "Cl93 1.43", "Si89": "H91 1.47, H90 1.47, N86 1.75, Cl92 2.07", "Cl93": "H87 1.43"}, "loewdin_charges_e": {"N86": -0.84, "H87": 0.24, "Si89": 1.02, "Cl93": -0.34, "mean of all atoms": 0.04}, "gap_eV": {"r²SCAN+rVV10": 1.52, "HSE06-D3(BJ)": 1.96}, "dipole_e_Å": 0.29}, {"state": "the path's end", "is": "a minimum", "energy_eV": -0.18, "lengths_Å": {"Si89–N86": 1.74, "N86–H87": 1.6, "Si89–Cl93": 3.69, "H87–Cl93": 1.38}, "stiff_vibrations_per_cm": [1660, 2267, 2292, 3465], "bonded_neighbours_Å": {"N86": "H88 1.02, Si89 1.74, Si56 1.81", "H87": "Cl93 1.38", "Si89": "H91 1.47, H90 1.47, N86 1.74, Cl92 2.07", "Cl93": "H87 1.38"}, "loewdin_charges_e": {"N86": -0.86, "H87": 0.23, "Si89": 1.02, "Cl93": -0.3, "mean of all atoms": 0.04}, "gap_eV": {"r²SCAN+rVV10": 1.51, "HSE06-D3(BJ)": 1.96}, "dipole_e_Å": 0.28}, {"state": "the surface after the step", "is": "a minimum", "lengths_Å": {"Si89–N86": 1.7}, "stiff_vibrations_per_cm": [2248, 2281, 3543], "bonded_neighbours_Å": {"N86": "H88 1.01, Si89 1.70, Si56 1.75", "Si89": "H91 1.47, H90 1.48, N86 1.70, Cl92 2.09"}, "loewdin_charges_e": {"N86": -0.93, "Si89": 1.03, "mean of all atoms": 0.04}, "gap_eV": {"r²SCAN+rVV10": 1.5, "HSE06-D3(BJ)": 1.95}, "band_edges_from_the_vacuum_eV": {"r²SCAN+rVV10": {"highest_filled": -4.8, "lowest_empty": -3.29}, "HSE06-D3(BJ)": {"highest_filled": -5.09, "lowest_empty": -3.14}}, "dipole_e_Å": 0.25}, {"state": "the leaving gas", "is": "a molecule of HCl", "lengths_Å": {"H87–Cl93": 1.28}, "stiff_vibrations_per_cm": [2971], "bonded_neighbours_Å": {"H87": "Cl93 1.28", "Cl93": "H87 1.28"}, "loewdin_charges_e": {"H87": 0.28, "Cl93": -0.19, "mean of all atoms": 0.05}, "homo_lumo_gap_eV": {"r²SCAN+rVV10": 7.77, "HSE06-D3(BJ)": 8.29}}]}, "structures": {"about": "Positions in Å of the reacting groups and the atoms that hold them, with the vacuum along +z. The slab is periodic in its plane, so two bonded atoms may be printed a cell apart. The minima and saddles are r²SCAN+rVV10's.", "the path's start": "Si56 0.49 2.23 14.97; N86 -0.01 2.63 16.59; H87 -0.94 3.02 16.68; H88 0.65 3.19 17.11; Si89 0.44 0.27 18.84; H90 0.67 -0.91 19.70; H91 0.24 -0.11 17.44; Cl92 2.07 1.49 19.05; Cl93 -1.24 1.20 19.55", "saddle 1": "Si56 0.54 2.23 14.93; N86 0.16 2.78 16.59; H87 -0.79 3.14 16.67; H88 0.80 3.52 16.88; Si89 0.32 1.08 18.31; H90 0.42 0.03 19.35; H91 0.12 0.30 17.06; Cl92 2.16 1.98 18.63; Cl93 -1.38 2.05 19.03", "saddle 2": "Si56 0.55 2.20 14.92; N86 0.17 2.75 16.61; H87 -1.30 2.84 16.79; H88 0.39 3.74 16.71; Si89 0.65 1.85 18.03; H90 -0.14 2.32 19.19; H91 0.48 0.42 17.74; Cl92 2.62 2.25 18.48; Cl93 -2.70 2.97 17.03", "the path's end": "Si56 0.55 2.21 14.93; N86 0.18 2.76 16.62; H87 -1.40 2.85 16.85; H88 0.36 3.76 16.70; Si89 0.67 1.90 18.04; H90 -0.09 2.40 19.20; H91 0.50 0.46 17.79; Cl92 2.66 2.27 18.46; Cl93 -2.74 2.98 17.15"}, "notes_on_the_results": {"doubts": ["Off the path, the search met a minimum at -0.71 eV in r²SCAN+rVV10, in which bonds have already changed (N86–H87 parted). So there may be an easier way, and no value counts from it.", "Si89–Cl93 parted between intermediate 1 and intermediate 2, where no saddle was located, so the saddles given are those of other parts of the step.", "One of the potential's lowest adsorbed complexes reacted as DFT relaxed it, by this step or another, so there may be a way with no barrier, or a deeper well before the saddle."]}, "run_times": ["search for the step's paths with the learned potential PET-MAD and D3(BJ) (93 atoms): 6,305 s on 16 vCPUs (AMD EPYC).", "first guesses at the step's saddles with the learned potential PET-MAD and D3(BJ) (93 atoms): 686 s on 16 vCPUs (AMD EPYC).", "searches for saddles and their ends with a learned potential, and not DFT, 3 runs (93 atoms): 19 to 313 s each on one shared H100.", "turning groups about their bonds, with no energies: 3 s on 4 vCPUs (AMD EPYC).", "relaxations with a learned potential, and not DFT, 2 runs (91 to 93 atoms): 29 to 34 s each on one shared H100.", "checks of the proposed structures with the learned potential PET-MAD and D3(BJ), 2 runs (93 atoms): 44 to 228 s each on 8 vCPUs (AMD EPYC).", "r²SCAN+rVV10 relaxation in our DFT code, with the learned potential PET-MAD choosing the steps, 10 runs (88 to 93 atoms): 31 to 115 s each on 16 vCPUs (AMD EPYC, Intel Xeon).", "r²SCAN+rVV10 single point in our DFT code, with a search for lower electronic states, 16 runs (88 to 93 atoms): 48 to 203 s each on 16 vCPUs (AMD EPYC, Intel Xeon).", "r²SCAN+rVV10 relaxation of a molecule in our DFT code, with the learned potential PET-MAD choosing the steps, 2 runs (2 to 5 atoms): 12 to 16 s each on 8 vCPUs (AMD EPYC).", "r²SCAN+rVV10 single point of a molecule in our DFT code, with a search for lower electronic states, 2 runs (2 to 5 atoms): 18 to 19 s each on 8 vCPUs (AMD EPYC, Intel Xeon).", "r²SCAN+rVV10 search for saddles and their ends in our DFT code, with the learned potential PET-MAD choosing the steps (93 atoms): 1,858 s on 16 vCPUs (AMD EPYC).", "search for the lowest product with the learned potential PET-MAD and D3(BJ) (93 atoms): 343 s on 16 vCPUs (AMD EPYC).", "rev-vdW-DF2 single point in our DFT code, with a search for lower electronic states, 2 runs (88 to 91 atoms): 44 to 64 s each on 16 vCPUs (AMD EPYC, Intel Xeon).", "RPBE single point in our DFT code, with a search for lower electronic states, 2 runs (88 to 91 atoms): 39 to 137 s each on 16 vCPUs (AMD EPYC, Intel Xeon).", "HSE06-D3(BJ) single point in our DFT code, with a search for lower electronic states (91 atoms): 363 s on 16 vCPUs (AMD EPYC).", "ωB97M-V single point in our DFT code, with a search for lower electronic states (91 atoms): 3,385 s on 16 vCPUs (Intel Xeon).", "rev-vdW-DF2 single point of a molecule in our DFT code, with a search for lower electronic states, 2 runs (2 to 5 atoms): 14 to 18 s each on 8 vCPUs (AMD EPYC, Intel Xeon).", "RPBE single point of a molecule in our DFT code, with a search for lower electronic states, 2 runs (2 to 5 atoms): 9 to 15 s each on 8 vCPUs (AMD EPYC, Intel Xeon).", "HSE06-D3(BJ) single point of a molecule in our DFT code, with a search for lower electronic states, 2 runs (2 to 5 atoms): 15 to 25 s each on 8 vCPUs (AMD EPYC, Intel Xeon).", "ωB97M-V single point of a molecule in our DFT code, with a search for lower electronic states, 2 runs (2 to 5 atoms): 43 to 66 s each on 8 vCPUs (AMD EPYC, Intel Xeon).", "HSE06-D3(BJ) single point in our DFT code, with a search for lower electronic states (88 atoms): 17 s on one H200.", "ωB97M-V single point in our DFT code, with a search for lower electronic states (88 atoms): 31 s on one H200.", "rev-vdW-DF2 single points on 5 structures in our DFT code, with a search for lower electronic states (93 atoms): 231 s on 16 vCPUs (AMD EPYC).", "RPBE single points on 5 structures in our DFT code, with a search for lower electronic states (93 atoms): 174 s on 16 vCPUs (AMD EPYC).", "HSE06-D3(BJ) single points on 5 structures in our DFT code, with a search for lower electronic states (93 atoms): 78 s on one H100.", "ωB97M-V single points on 5 structures in our DFT code, with a search for lower electronic states (93 atoms): 181 s on one H100.", "r²SCAN+rVV10 force constants by finite differences in our DFT code, 6 runs (88 to 93 atoms): 181 to 1,357 s each on 16 vCPUs (AMD EPYC, Intel Xeon).", "r²SCAN+rVV10 force constants by finite differences in our DFT code, 2 runs (2 to 5 atoms): 36 to 112 s each on 8 vCPUs (AMD EPYC, Intel Xeon).", "single points of a molecule or a capped cluster in HSE06-D3(BJ), ωB97M-V, r²SCAN+rVV10, in a triple-zeta basis, in our DFT code, 8 runs (2 to 12 atoms): 4 to 21 s each on 8 vCPUs (AMD EPYC, Intel Xeon).", "CCSD(T) of a molecule or a capped cluster in a triple-zeta basis, with MP2 in a quadruple-zeta one, in our DFT code, 8 runs (2 to 12 atoms): 5 to 75 s each on 8 vCPUs (AMD EPYC)."]}